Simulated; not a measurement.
{"formula": "Cs2NaBiF6", "space_group": "Fm-3m", "property": "dielectric response", "method": {"name": "r²SCAN perturbation theory, at 0 K", "program": "dft", "known_error": "In our tests of r²SCAN on salts of Pb or Bi, without spin–orbit coupling, the static permittivity was typically 17% from the measured one and up to 68% (12 crystals), and no electronic permittivity under 10 was compared with a measurement."}, "notes": ["The indices and the reflectance, at normal incidence, hold well below the gap and above the vibrations, and the polarisability is by Clausius and Mossotti's relation.", "Tensors have x along a and y in the plane of a and b, and a Born tensor is that of the atom at its site's listed position, with a row for each direction of the field.", "The listed frequencies are harmonic, at Γ and transverse, with each degenerate set given once. Stability away from Γ wasn't calculated.", "The remaining notes are on the crystal's structure and ground state.", "Without spin–orbit coupling, the gap in r²SCAN of a compound of Pb, Bi or Po can be far wider than the real one, as it is in PbTe and Bi₂Te₃.", "With spin–orbit coupling a gap in r²SCAN is usually too narrow, so it needn't be nearer the real one than the gap without."], "values": {"static_permittivity": 8.68, "electronic_permittivity": 2.4, "ionic_permittivity": 6.28, "refractive_index": 1.55, "principal_refractive_indices": [1.551, 1.551, 1.551], "birefringence": 0.0, "reflectance_below_the_gap": 0.047, "electronic_polarisability_Å3_per_formula_unit": 14.6, "static_permittivity_tensor": [[8.68, 0, 0], [0, 8.68, 0], [0, 0, 8.68]], "electronic_permittivity_tensor": [[2.4, 0, 0], [0, 2.4, 0], [0, 0, 2.4]], "born_charges_e": [{"site": "Cs", "mean": 1.31}, {"site": "Na", "mean": 1.27}, {"site": "Bi", "mean": 3.67}, {"site": "F", "mean": -1.26, "tensor": [[-1.97, 0, 0], [0, -0.91, 0], [0, 0, -0.91]]}], "infrared_active_frequencies_cm-1": [74, 116, 203, 290], "permittivity_that_each_adds": [2.01, 2.28, 0.44, 1.54], "other_optical_frequencies_cm-1": [65, 65, 108, 169, 350, 452], "highest_polar_longitudinal_frequency_cm-1": 389}, "structure": {"cell": {"a": 9.154}, "sites": [["Cs", "8c", 0.25, 0.25, 0.25], ["Na", "4a", 0, 0, 0], ["Bi", "4b", 0.5, 0.5, 0.5], ["F", "24e", 0.2524, 0, 0]], "relaxed_in": "r²SCAN", "starting_structure": "a measured one from the Crystallography Open Database"}, "ground_state": {"method": "r²SCAN", "program": "dft", "energy_above_hull_meV_per_atom": 0, "magnetic_order": "none"}, "notes_on_the_results": {"notes": ["Of the 6.28 that the ions add to the mean permittivity, 2.28 comes from the vibration at 116 cm⁻¹ (kinetic energy 82% F and 18% Bi), 2.01 from that at 74 cm⁻¹ (56% Cs, 29% Bi and 13% F) and 1.54 from that at 290 cm⁻¹ (85% F and 15% Bi). The polar vibrations' mean frequency, weighted by what each adds and taken over inverse squares, is 106 cm⁻¹.", "The lowest optical vibration's kinetic energy is 100% F, and the highest one's 100% F.", "The structure's symmetry forbids piezoelectricity."]}, "run_times": {"this_property": ["r²SCAN DFPT Γ-point phonons, permittivity and Born charges with their ground state (10 atoms, 4×4×4 k-mesh, further k-points of its own for the field's response): 42 s on 4 vCPUs (AMD EPYC)."]}}